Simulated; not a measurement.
{"material": "P4/mmm TiAl(110) on P-62m TaN(11-20)", "family": "joints between two conductors", "design": {"substrate": "TaN", "film": "TiAl", "fit": 1}, "method": "One abrupt interface between two stoichiometric slabs in vacuum, at 0 K, with the film strained to the substrate. Indices are on the axes of each space group's standard setting. Each crystal was relaxed beforehand in r²SCAN+rVV10 in VASP. The learned potential PET-MAD ranked its faces and endings, and with D3 chose the arrangement, and but for magnetic metals and some other magnets set the film's thinning and inner displacements and each slab's far face, which DFT holds as they are. r²SCAN+rVV10 in our DFT code (PAW, 480 eV, dipole correction) relaxed up to 6 Å on each side of the interface, and the same atoms of each slab alone, for up to three pairs of endings. The values are those of the pair with the highest work of separation less the cost of its two cuts, which is the potential's less what the bare slabs gain in DFT. That pair's bare substrate is then looked up in a table, made once beforehand, of the slabs that this library's calculations relaxed for the same cut of that face. The lowest in the same cell and on the same k-mesh is taken, unless one on another mesh, or in a smaller cell that tiles this one, is clearly lower. Any with more paired anions is passed over. The table's slab is run as it stands, in this cell and on this k-mesh, and here it's 0.43 J/m² lower than the search's own. So the work of separation, the substrate's bare levels and the contact potential are that slab's. The bare film is the search's own, and may not be its lowest.", "check_against_measurements": {"summary": "The works were compared with published values for 30 pairs. The 6 pairs of solid elements, whose values rest on estimated surface energies, were 0.27 J/m² off (root mean square), but the 24 of a metal on a carbide, nitride or boride, mostly measured as liquid drops and then raised by 28% (the median by which the solid metals' calculated surface energies exceed their liquids' measured surface tensions), were 1.3 J/m² too high on average, and their differences hardly beat predicting none (1.15 against 1.26 J/m²). The work functions of 41 faces, nearly all of elements, were 0.31 eV off, and 0.11 eV too low on average. Works between other compounds, and the distance, are unchecked. About a fifth of the library was added after this comparison: most of its magnets, ordered alloys and semimetals, every crystal of over 24 atoms, and those with Pr, Nd or a noble gas.", "properties": {"work of separation": {"bar": "missed, with an error in a change of 1.18 J/m², against a bar of 0.45 and 1.44 for predicting no change", "least_change_taken_as_resolved": "1.45 J/m²"}, "contact potential": {"bar": "missed, with an error in a change of 0.41 eV, against a bar of 0.30 and 0.82 for predicting no change", "least_change_taken_as_resolved": "0.45 eV"}}}, "warnings": ["Nothing tests how far the two crystals would react in time, or whether this interface could be grown. Other faces, endings or oxygen contents can give very different values."], "caution": "Some of these results are doubtful; see the notes after them.", "substrate": {"formula": "TaN", "space_group": "P-62m", "lattice_lengths_A": [5.193, 5.193, 2.905], "face": "(11-20)", "cells_in_the_ending": 1, "outer_planes_before_relaxing": "N₂, N at 0.5 Å, Ta₃ at 1.0 Å, N₂ at 2.6 Å", "on_the_relaxed_bare_face": "each element's outermost atom lies at a depth of 0.0 Å for N and 0.6 Å for Ta", "bare_work_function_eV": 5.08}, "film": {"formula": "TiAl", "space_group": "P4/mmm", "lattice_lengths_A": [2.806, 2.806, 4.061], "face": "(110)", "cells_in_the_ending": 1, "outer_planes_before_relaxing": "TiAl, TiAl at 2.0 Å", "on_the_relaxed_bare_face": "each element's outermost atom lies at a depth of 0.0 Å for Al and 0.0 Å for Ti", "note": "The lattice lengths are the unstrained crystal's, and the bare levels the strained film's.", "bare_work_function_eV": 4.23}, "fit": "5 cells of TiAl(110) on 3 of TaN(11-20), with [2-21] along [0001], in 78.4 Å² and 150 atoms; the film is strained by −0.1% and −2.6% in the plane and +1.6% along its normal", "values": {"work_of_separation_J_per_m2": null, "shortest_distance_across_A": 1.92, "contact_potential_eV": -0.85}, "standard_errors": {}, "definitions": {"work_of_separation_J_per_m2": "The energy to part the interface into two relaxed slabs, with the film still strained.", "shortest_distance_across_A": "The shortest distance between an atom of the substrate and one of the film.", "contact_potential_eV": "The film's work function less the substrate's, on the bare faces that join."}, "search": ["TaN ends, before relaxing and in one cell of its face, in N₂, N at 0.5 Å, Ta₃ at 1.0 Å, N₂ at 2.6 Å", "TiAl ends, before relaxing and in one cell of its face, in TiAl, TiAl at 2.0 Å", "TiAl's (110) is (100) on the fcc-like axes that are often used for it"], "other_endings": [], "bonding": "shortest distance across 1.92 Å (Al–N, the film's atom first); contacts within 1.17 times their covalent radii and 0.7 Å of both atoms' shortest: Al–N 7.7 per nm² at 1.92–2.22 Å, Ti–N 12.8 per nm² at 1.97–2.39 Å, Ti–Ta 2.6 per nm² at 2.91–2.92 Å", "structure": {"cell_A": [[8.715, 0.0, 0.0], [0.0, 8.994, 0.0], [0.0, 0.0, 38.4]], "symbols": "Ta Ta Ta N N N Ta Ta Ta N N N Ta Ta Ta N N N Ta Ta Ta N N N Ta Ta Ta N N N Ta Ta Ta N N N Ta Ta Ta N N N Ta Ta Ta N N N Ta Ta Ta N N N Ta Ta Ta N N N Ta Ta Ta N N N Ta Ta Ta N N N Ta Ta Ta N N N Ta Ta Ta N N N Ta Ta Ta N N N Ti Al Ti Al Ti Al Ti Al Ti Al Ti Al Ti Al Ti Al Ti Al Ti Al Ti Al Ti Al Ti Al Ti Al Ti Al Ti Al Ti Al Ti Al Ti Al Ti Al Ti Al Ti Al Ti Al Ti Al Ti Al Ti Al Ti Al Ti Al Ti Al Ti Al", "substrate_atoms": 90, "positions_from_the_learned_potential_A": [[0.0, 0.01, 7.67], [1.45, 6.02, 8.01], [1.45, 3.0, 8.02], [0.0, 4.51, 7.92], [8.71, 7.41, 8.86], [0.0, 1.61, 8.86], [8.71, 4.5, 10.3], [1.46, 1.49, 10.46], [1.45, 7.51, 10.46], [0.0, 0.0, 11.02], [0.0, 2.79, 11.41], [0.0, 6.21, 11.4], [0.0, 0.0, 13.02], [1.45, 6.0, 13.02], [1.45, 3.0, 13.02], [0.0, 4.5, 13.58], [0.0, 7.23, 14.04], [0.0, 1.77, 14.04], [0.0, 4.49, 15.62], [1.45, 1.49, 15.64], [1.46, 7.5, 15.64], [0.0, 8.99, 16.24], [8.71, 2.74, 16.64], [0.02, 6.25, 16.61], [8.69, 8.98, 18.3], [1.45, 6.0, 18.22], [1.45, 2.97, 18.22], [8.71, 4.52, 18.87], [8.66, 7.16, 19.3], [8.71, 1.82, 19.34], [2.91, 0.01, 7.67], [4.36, 6.02, 8.01], [4.36, 3.0, 8.02], [2.91, 4.51, 7.92], [2.9, 7.41, 8.86], [2.91, 1.61, 8.86], [2.9, 4.5, 10.3], [4.36, 1.49, 10.46], [4.36, 7.51, 10.46], [2.91, 0.0, 11.02], [2.91, 2.79, 11.41], [2.91, 6.21, 11.4], [2.9, 0.0, 13.02], [4.36, 6.0, 13.02], [4.36, 3.0, 13.02], [2.9, 4.5, 13.58], [2.9, 7.23, 14.04], [2.9, 1.77, 14.04], [2.9, 4.48, 15.61], [4.36, 1.48, 15.63], [4.35, 7.5, 15.62], [2.9, 8.99, 16.25], [2.89, 2.72, 16.62], [2.9, 6.23, 16.62], [2.92, 8.98, 18.31], [4.36, 5.96, 18.18], [4.36, 2.98, 18.14], [2.91, 4.46, 18.8], [2.97, 7.15, 19.25], [2.92, 1.84, 19.33], [5.81, 0.01, 7.67], [7.26, 6.02, 8.01], [7.26, 3.0, 8.02], [5.81, 4.51, 7.92], [5.81, 7.41, 8.86], [5.81, 1.61, 8.86], [5.81, 4.5, 10.3], [7.26, 1.49, 10.46], [7.26, 7.51, 10.46], [5.81, 0.0, 11.02], [5.81, 2.79, 11.41], [5.81, 6.21, 11.4], [5.81, 0.0, 13.02], [7.26, 6.0, 13.02], [7.26, 3.0, 13.02], [5.81, 4.5, 13.58], [5.81, 7.23, 14.04], [5.81, 1.77, 14.04], [5.81, 4.49, 15.6], [7.27, 1.49, 15.63], [7.26, 7.5, 15.62], [5.81, 8.99, 16.22], [5.83, 2.74, 16.61], [5.79, 6.24, 16.58], [5.81, 0.01, 18.27], [7.25, 6.01, 18.12], [7.27, 3.02, 18.2], [5.81, 4.5, 18.83], [5.82, 7.18, 19.13], [5.78, 1.84, 19.16], [4.88, 2.91, 30.73], [4.01, 5.61, 30.72], [6.63, 2.01, 28.73], [5.76, 4.71, 28.76], [4.89, 2.91, 26.73], [7.5, 3.81, 26.73], [6.63, 2.0, 24.75], [5.75, 4.7, 24.72], [4.9, 2.87, 22.74], [7.47, 3.77, 22.71], [7.0, 1.59, 20.67], [5.74, 4.61, 20.75], [6.63, 6.51, 30.73], [5.75, 0.21, 30.72], [8.37, 5.61, 28.73], [7.5, 8.31, 28.76], [6.63, 6.51, 26.73], [0.53, 7.41, 26.73], [8.36, 5.6, 24.75], [7.48, 8.28, 24.75], [6.62, 6.45, 22.73], [0.48, 7.43, 22.75], [8.49, 5.53, 20.67], [7.38, 7.96, 20.62], [8.37, 1.11, 30.73], [7.5, 3.81, 30.72], [1.4, 0.21, 28.73], [0.53, 2.91, 28.76], [8.37, 1.11, 26.73], [2.27, 2.01, 26.73], [1.4, 0.22, 24.78], [0.53, 2.93, 24.75], [8.43, 1.08, 22.86], [2.29, 2.07, 22.81], [1.43, 0.67, 20.67], [0.44, 3.01, 20.92], [1.4, 4.71, 30.73], [0.53, 7.41, 30.72], [3.14, 3.81, 28.73], [2.27, 6.51, 28.76], [1.4, 4.71, 26.73], [4.01, 5.61, 26.73], [3.16, 3.84, 24.74], [2.26, 6.52, 24.73], [1.39, 4.76, 22.78], [4.01, 5.6, 22.64], [2.98, 3.68, 20.66], [2.2, 6.63, 20.93], [3.14, 8.31, 30.73], [2.27, 2.01, 30.72], [4.89, 7.4, 28.73], [4.01, 1.11, 28.76], [3.14, 8.31, 26.73], [5.76, 0.21, 26.73], [4.87, 7.39, 24.72], [4.03, 1.12, 24.75], [3.09, 8.39, 22.8], [5.78, 0.16, 22.71], [4.62, 7.55, 20.64], [4.3, 1.23, 20.6]], "relaxed_positions_A": [[0.0, 0.01, 7.67], [1.45, 6.02, 8.01], [1.45, 3.0, 8.02], [0.0, 4.51, 7.92], [8.71, 7.41, 8.86], [0.0, 1.61, 8.86], [8.71, 4.5, 10.3], [1.46, 1.49, 10.46], [1.45, 7.51, 10.46], [0.0, 0.0, 11.02], [0.0, 2.79, 11.41], [0.0, 6.21, 11.4], [0.0, 0.0, 13.02], [1.45, 6.0, 13.02], [1.45, 3.0, 13.02], [0.0, 4.5, 13.58], [0.0, 7.23, 14.04], [0.0, 1.77, 14.04], [0.0, 4.5, 15.62], [1.45, 1.49, 15.63], [1.45, 7.5, 15.62], [-0.0, 8.99, 16.21], [8.72, 2.74, 16.64], [0.01, 6.27, 16.62], [8.72, 8.99, 18.28], [1.44, 6.0, 18.21], [1.46, 2.98, 18.24], [8.7, 4.55, 18.82], [8.65, 7.13, 19.3], [8.7, 1.81, 19.32], [2.91, 0.01, 7.67], [4.36, 6.02, 8.01], [4.36, 3.0, 8.02], [2.91, 4.51, 7.92], [2.9, 7.41, 8.86], [2.91, 1.61, 8.86], [2.9, 4.5, 10.3], [4.36, 1.49, 10.46], [4.36, 7.51, 10.46], [2.91, 0.0, 11.02], [2.91, 2.79, 11.41], [2.91, 6.21, 11.4], [2.9, 0.0, 13.02], [4.36, 6.0, 13.02], [4.36, 3.0, 13.02], [2.9, 4.5, 13.58], [2.9, 7.23, 14.04], [2.9, 1.77, 14.04], [2.9, 4.49, 15.61], [4.36, 1.49, 15.62], [4.35, 7.5, 15.61], [2.91, 8.99, 16.21], [2.9, 2.71, 16.63], [2.9, 6.25, 16.62], [2.92, 8.97, 18.27], [4.35, 5.98, 18.17], [4.36, 2.97, 18.17], [2.91, 4.46, 18.79], [2.97, 7.16, 19.24], [2.94, 1.83, 19.32], [5.81, 0.01, 7.67], [7.26, 6.02, 8.01], [7.26, 3.0, 8.02], [5.81, 4.51, 7.92], [5.81, 7.41, 8.86], [5.81, 1.61, 8.86], [5.81, 4.5, 10.3], [7.26, 1.49, 10.46], [7.26, 7.51, 10.46], [5.81, 0.0, 11.02], [5.81, 2.79, 11.41], [5.81, 6.21, 11.4], [5.81, 0.0, 13.02], [7.26, 6.0, 13.02], [7.26, 3.0, 13.02], [5.81, 4.5, 13.58], [5.81, 7.23, 14.04], [5.81, 1.77, 14.04], [5.81, 4.49, 15.6], [7.27, 1.5, 15.63], [7.26, 7.5, 15.6], [5.81, 8.99, 16.18], [5.83, 2.73, 16.61], [5.79, 6.26, 16.58], [5.82, 0.0, 18.23], [7.25, 6.01, 18.13], [7.27, 3.0, 18.21], [5.8, 4.5, 18.81], [5.81, 7.17, 19.09], [5.78, 1.83, 19.15], [4.89, 2.93, 30.8], [4.02, 5.63, 30.79], [6.64, 2.03, 28.8], [5.77, 4.73, 28.83], [4.89, 2.93, 26.79], [7.51, 3.83, 26.8], [6.65, 2.02, 24.82], [5.76, 4.72, 24.78], [4.91, 2.9, 22.8], [7.49, 3.78, 22.79], [6.99, 1.6, 20.71], [5.75, 4.6, 20.76], [6.63, 6.53, 30.8], [5.76, 0.23, 30.79], [8.38, 5.63, 28.8], [7.51, 8.33, 28.83], [6.64, 6.53, 26.79], [0.54, 7.43, 26.8], [8.36, 5.62, 24.83], [7.5, 8.3, 24.79], [6.65, 6.44, 22.78], [0.51, 7.45, 22.81], [8.47, 5.5, 20.71], [7.54, 8.02, 20.73], [8.38, 1.13, 30.8], [7.51, 3.83, 30.79], [1.41, 0.23, 28.8], [0.54, 2.93, 28.83], [8.38, 1.13, 26.79], [2.28, 2.03, 26.8], [1.41, 0.25, 24.85], [0.54, 2.95, 24.8], [8.44, 1.1, 22.9], [2.3, 2.09, 22.87], [1.46, 0.7, 20.7], [0.47, 3.0, 21.0], [1.41, 4.73, 30.8], [0.53, 7.43, 30.79], [3.15, 3.83, 28.8], [2.28, 6.53, 28.83], [1.41, 4.73, 26.79], [4.02, 5.63, 26.8], [3.16, 3.87, 24.81], [2.27, 6.55, 24.78], [1.38, 4.8, 22.83], [4.01, 5.64, 22.7], [2.97, 3.76, 20.73], [2.21, 6.67, 20.94], [3.15, 8.33, 30.8], [2.28, 2.03, 30.79], [4.9, 7.43, 28.8], [4.02, 1.13, 28.83], [3.15, 8.33, 26.79], [5.76, 0.23, 26.8], [4.88, 7.41, 24.79], [4.04, 1.15, 24.79], [3.1, 8.41, 22.83], [5.79, 0.18, 22.77], [4.71, 7.54, 20.68], [4.26, 1.24, 20.67]], "largest_force_eV_per_A": 0.064}, "notes_on_the_results": {"warnings": ["Alone, the slab of TaN has rearranged, moving an atom of Ta by 1.5 Å. Its bare levels are that slab's, and the work is measured against it.", "The method joins the film to the table's slab again only where under 0.5 J/m² of work is left, so this joined cell is the search's own, and may not be the lowest. A lower one would have a higher work, and could have another line-up and dipole.", "The comparison with measurements had each search's own bare slabs and joined cell, so it doesn't test a work that is found this way."], "why_null": "Values of work_of_separation_J_per_m2 that aren't known to be sound are left out."}, "run_times": ["structure search with the learned potential PET-MAD and D3 (150 atoms): 245 s on 16 vCPUs (AMD EPYC).", "r²SCAN+rVV10 relaxation of a slab in our DFT code, 3 runs (60 to 150 atoms): 41 to 203 s each on 16 vCPUs (AMD EPYC).", "r²SCAN+rVV10 single point of a slab in our DFT code, 3 runs (60 to 150 atoms): 34 to 386 s each on 16 vCPUs (AMD EPYC, Intel Xeon).", "r²SCAN+rVV10 single point of the table's slab in our DFT code (90 atoms): 218 s on 16 vCPUs (Intel Xeon)."]}